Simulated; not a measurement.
{"formula": "La5Si3N", "space_group": "I4/mcm", "property": "band gap", "method": {"name": "HSE06, without phonons or spin–orbit coupling", "program": "dft", "known_error": "In our tests HSE06 left no gap in two magnets that are measured to have one of about 1 eV or more."}, "notes": ["The calculation keeps the crystal's symmetry, so it could miss a gap that needs orbitals or charges to order, or atoms to pair.", "The remaining notes are on the crystal's structure and ground state.", "r²SCAN can give a metal moments that are too large, or that the real one lacks, and can choose the wrong order."], "values": {"band_gap_eV": 0.0, "sizes_of_the_largest_moments_within_atomic_spheres_μB": {"La": 0.35}}, "structure": {"cell": {"a": 8.077, "c": 14.627}, "sites": [["La", "4c", 0, 0, 0], ["La", "16l", 0.163, 0.663, 0.1506], ["Si", "4a", 0, 0, 0.25], ["Si", "8h", 0.389, 0.889, 0], ["N", "4b", 0, 0.5, 0.25]], "relaxed_in": "r²SCAN", "starting_structure": "a calculated one from the Alexandria database"}, "ground_state": {"method": "r²SCAN", "program": "dft", "energy_above_hull_meV_per_atom": 20, "band_gap_eV": 0.0, "magnetic_order": "ferromagnetic"}, "notes_on_the_results": {"notes": ["Neither spin has a gap at the Fermi level in HSE06."]}, "run_times": {"this_property": ["HSE06 single point with band energies (18 atoms, 32 k-points, bands at 6 k-points, spin-polarised): 10 min on 16 vCPUs (AMD EPYC)."]}}